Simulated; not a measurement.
{"formula": "ZrCuAl2", "space_group": "P4/mmm", "property": "Bader charges", "method": {"name": "r²SCAN, with Bader's analysis of the density", "program": "our DFT code", "known_error": "In our tests on over 100 crystals, our DFT code's and VASP's mean charges of an element differed by 0.01 e in the median, and by about 0.3 e at most, in perchlorates, where our DFT code's match a calculation with all the electrons."}, "notes": ["A Bader charge is not an oxidation state: in a salt it's usually smaller, and in an alloy it also counts how the atoms share the space.", "Our own script averages the atoms' charges, and gives any maximum of the density on a bond between two like atoms of a non-metal or metalloid to those atoms.", "Electrons between the atoms, as in an electride, count as an atom's unless the density has a maximum there."], "structure": {"cell": {"a": 4.044, "c": 3.966}, "sites": [["Zr", "1a", 0, 0, 0], ["Cu", "1c", 0.5, 0.5, 0], ["Al", "2e", 0, 0.5, 0.5]], "relaxed_in": "r²SCAN", "starting_structure": "a calculated one from the Alexandria database"}, "values": {"mean_charges_e": {"Zr": 1.07, "Cu": -0.95, "Al": -0.06}, "mean_basin_volumes_Å3": {"Zr": 15.4, "Cu": 17.6, "Al": 16.0}}, "ground_state": {"method": "r²SCAN", "program": "our DFT code", "energy_above_hull_meV_per_atom": 77, "magnetic_order": "none"}, "notes_on_the_results": {"notes": ["The remaining notes are on the crystal's structure and ground state.", "The crystal lies 77 meV per atom above another structure of this formula, one from Alexandria in space group R-3m."]}, "run_times": {"this_property": ["Our DFT code, r²SCAN single point with Bader charges (4 atoms, 3,168 k-points): 18 s on 4 vCPUs (Intel Xeon)."]}}